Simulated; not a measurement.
{"formula": "Ca2AuZn3Ge4", "space_group": "P-4m2", "property": "electric field gradients and quadrupole couplings", "method": {"name": "r²SCAN", "program": "dft", "known_error": "These runs use's own PAW data, which differ from the ground state's."}, "notes": ["The gradients are for atoms at rest. Vzz is the tensor's principal value of largest size. A coupling is the size of eQVzz/h, for the isotope's tabulated quadrupole moment Q (Stone, IAEA, INDC(NDS)-0833, 2021). A site's number counts its element's sites in the structure's order.", "Spin–orbit coupling is left out, which can move the gradients at and beside Au. In our tests it moved some heavy elements' by next to nothing, and Bi's in Bi₂Se₃ by over half."], "caution": "Some of these results are doubtful; see the notes after them.", "values": {"sites": {"Ca": {"Vzz_1e21_V_per_m2": 0.64, "asymmetry": 0.18, "isotope": "43Ca", "quadrupole_coupling_size_MHz": 0.634, "highest_NQR_line_MHz": 0.135}, "Au": {"Vzz_1e21_V_per_m2": -8.12, "asymmetry": 0.0, "Vzz_axis": "along c", "isotope": "197Au", "quadrupole_coupling_size_MHz": 107, "highest_NQR_line_MHz": 53.7}, "Zn1": {"Vzz_1e21_V_per_m2": -2.52, "asymmetry": 0.0, "isotope": "67Zn", "quadrupole_coupling_size_MHz": 7.43, "highest_NQR_line_MHz": 2.23}, "Zn2": {"Vzz_1e21_V_per_m2": -3.84, "asymmetry": 0.02, "isotope": "67Zn", "quadrupole_coupling_size_MHz": 11.3, "highest_NQR_line_MHz": 3.4}, "Ge1": {"Vzz_1e21_V_per_m2": -11.5, "asymmetry": 0.0, "isotope": "73Ge", "quadrupole_coupling_size_MHz": 54.4, "highest_NQR_line_MHz": 9.07}, "Ge2": {"Vzz_1e21_V_per_m2": -11.4, "asymmetry": 0.0, "isotope": "73Ge", "quadrupole_coupling_size_MHz": 54.0, "highest_NQR_line_MHz": 9.0}, "Ge3": {"Vzz_1e21_V_per_m2": 2.76, "asymmetry": 0.81, "isotope": "73Ge", "quadrupole_coupling_size_MHz": 13.1, "highest_NQR_line_MHz": 2.06}}}, "structure": {"cell": {"a": 4.253, "c": 10.731}, "sites": [["Ca", "2g", 0, 0.5, 0.2438], ["Au", "1a", 0, 0, 0], ["Zn", "1b", 0.5, 0.5, 0], ["Zn", "2g", 0, 0.5, 0.6353], ["Ge", "1c", 0.5, 0.5, 0.5], ["Ge", "1d", 0, 0, 0.5], ["Ge", "2g", 0, 0.5, 0.8602]], "relaxed_in": "r²SCAN", "starting_structure": "a calculated one from the Alexandria database"}, "ground_state": {"method": "r²SCAN", "program": "dft", "energy_above_hull_meV_per_atom": 57, "magnetic_order": "none"}, "notes_on_the_results": {"notes": ["By Löwdin's projections in the DFT code, Au's d orbitals hold 9.63 electrons, and dxy + dx²−y² − (dxz + dyz)/2 − dz² is +0.04, with z along the axis of Vzz. These counts move charge from anions to cations, so they compare only between sites with like neighbours, and to about 0.03 electron. A positive imbalance makes Vzz more positive, but uneven p orbitals, which aren't counted, often outweigh it.", "The gradient at Au is less sure than the known error says. Those of linear gold(I) were 11 to 38% too small, and those of square-planar gold(III) up to 1.9 mm/s off, most of all where the measured one is near zero.", "At Ca, Zn1, Zn2, Ge1, Ge2 and Ge3, a coarser mesh of k-points may change the gradient by up to a quarter, or by 0.04 × 10²¹ V/m² where it is small.", "Where the asymmetry is near 1, Vzz's sign and axis say little."]}, "run_times": {"this_property": ["r²SCAN single point with electric field gradients (10 atoms, 1,960 k-points): 91 s on 4 vCPUs (Intel Xeon).", "r²SCAN single point with electric field gradients on a coarser k-mesh as a check (10 atoms, 968 k-points): 44 s on 4 vCPUs (Intel Xeon).", "r²SCAN single point (10 atoms, 432 k-points): 35 s on 4 vCPUs (AMD EPYC).", "Together these used 11 vCPU-minutes."]}}